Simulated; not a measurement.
{"formula": "LuCuO3", "space_group": "Pnma", "property": "pair of antisites", "of": {"defect": "Cu and Lu on each other's sites", "ends_as": "another defect, in which an exchanged atom lies far from the site that it was given", "charge": 0}, "method": {"name": "r²SCAN supercell, relaxed in a fixed cell", "program": "dft", "known_error": "It wasn't checked against measurement; in our tests larger cells changed it by up to 0.52 eV, and may change it by more where the two atoms aren't neighbours or leave their sites."}, "notes": ["Two nearby atoms of unlike elements, from among Cu and Lu, were exchanged in a supercell of 80 atoms that repeats every 10.3 Å, and all atoms were relaxed in the fixed cell.", "Only the neutral defect was calculated, though in a crystal with a gap a charged one may cost less."], "caution": "Some of these results are doubtful; see the notes after them.", "values": {"energy_to_exchange_two_nearby_atoms_eV": 2.79}, "structure": {"cell": {"a": 6.124, "b": 6.878, "c": 5.133}, "sites": [["Lu", "4c", 0.1036, 0.25, 0.4763], ["Cu", "4a", 0, 0, 0], ["O", "4c", 0.4499, 0.25, 0.6274], ["O", "8d", 0.1544, 0.5522, 0.7026]], "relaxed_in": "r²SCAN", "starting_structure": "a calculated one from the Open Quantum Materials Database"}, "ground_state": {"method": "r²SCAN", "program": "dft", "energy_above_hull_meV_per_atom": 47, "magnetic_order": "none"}, "notes_on_the_results": {"notes": ["Those differ slightly, which adds to the error of any difference between the runs, and can by itself fail a check.", "The cheapest pair is Cu–Lu (3.06 Å), whose exchange takes 2.79 eV.", "The exchanged Cu ends 1.0 Å from the site that it was given, so the energy is that of what the swap turns into, and not of a plain pair of antisites. The distances that shorten by 0.4 Å or more, to under 3.6 Å, are 2 Cu–O from 2.28 to 1.83 Å, 1 Cu–O from 2.40 to 1.89 Å, 1 Cu–Lu from 3.67 to 3.11 Å, 1 Cu–Cu from 3.25 to 2.73 Å, 1 Cu–Lu from 4.16 to 3.43 Å, 1 Cu–Lu from 4.00 to 3.53 Å and 5 more, which may include new bonds. One Cu atom moves by 1.0 Å.", "The crystal's gap in r²SCAN is 0.43 eV, and the swap leaves 2.0 electrons in it, about 0.1 eV above the valence band.", "A learned potential (PET-OMat) gave DFT its first guesses. It also pushed the atoms around this pair to look for other minima, and the lowest that it reached in that way led DFT to a higher form. Also relaxed: Cu–Lu (2.98 Å), 0.23 eV higher; Cu–Lu (3.06 Å) from a pushed guess, 0.47 eV higher; Cu–Lu (3.25 Å), 0.94 eV higher.", "The remaining notes are on the crystal's structure and ground state.", "Learned potentials relaxed some other structures of this formula and put them higher, and DFT didn't calculate them, so one may still be lower.", "In r²SCAN, a gap as narrow as this crystal's is often half the real one, or less."]}, "run_times": {"this_property": ["The learned potential PET-OMat, relaxations of a supercell with an antisite pair (80 atoms, 3 defect positions): 56 s on 16 vCPUs (Intel Xeon).", "r²SCAN relaxation in a fixed cell, 7 runs (80 atoms, 16 k-points): from 64 s (5 steps) to 2.9 min (spin-polarised, 6 steps) on 16 vCPUs (AMD EPYC), summing to 12 min.", "r²SCAN single point, 8 runs (80 atoms): from 1.7 min to 4.6 min (both of those: 16 k-points, spin-polarised) on 16 vCPUs (AMD EPYC), summing to 22 min.", "r²SCAN single point, 2 runs (20 atoms): 13 s (64 k-points) and 22 s (180 k-points) on 4 vCPUs (AMD EPYC).", "r²SCAN single point (80 atoms, 16 k-points, spin-polarised): 10 min on 16 vCPUs (AMD EPYC).", "Together these used 12 vCPU-hours.", "Its runs, timed or not, include those on the perfect crystal."]}}